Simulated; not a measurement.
{"formula": "SrIrAl", "space_group": "Pbcm", "property": "optical response and colour of a metal", "method": {"name": "r²SCAN", "program": "dft", "known_error": "In our tests on 21 metals, its reflectance near 633 nm missed the measured one by 4 percentage points in the median, but by 19 to 28 in copper, TiN and AuAl₂, and in an earlier test by 38 in VN."}, "notes": ["The spectrum is that of independent particles, without local fields or spin–orbit coupling. The free electrons' damping isn't calculated, but taken as 0.1 eV. The transitions between bands are smeared by 0.1 eV, and their lifetimes, which would smooth peaks and dips, are left out.", "A reflectance is a flat surface's at normal incidence, and the colour is that of its mirror reflection in daylight. They and ε are means over polarisations. The film is free-standing and has that mean ε, and the sunlight is AM1.5G. The sphere is far smaller than the wavelength, and a value for a range is a mean over photon energy. The dip is the lowest clear local minimum from 390 to 750 nm, and its place is only rough.", "The lowest plasmon is taken as the first energy at which ε₁ rises through zero with an ε₂ under 2, or under 5 if that zero is sharp. The strongest peak of energy loss can lie far higher. Over 8 eV ε₁ often grazes zero, so the plasmon can be many eV wide, and another zero could have counted. Its energy hasn't been tested against measurement."], "caution": "The crystal's structure or ground state is in some doubt; see the notes after the results.", "values": {"unscreened_plasma_energy_of_free_electrons_eV": 2.99, "least_unscreened_plasma_energy_over_polarisations_eV": 1.73, "polarisation_of_plasmon_and_onset": "along b", "lowest_plasmon_eV": 10.98, "interband_onset_eV": null, "reflectance_percent": {"450 nm": 52, "550 nm": 53, "633 nm": 50, "650 nm": 49}, "permittivity_at_633_nm": {"ε1": 4.5, "ε2": 18}, "dip_in_reflectance": {"wavelength_nm": 670, "reflectance_percent": 49}, "interband_ε2": {"0.5 eV": 57, "0.75 eV": 28, "1 eV": 20, "1.25 eV": 19, "1.5 eV": 17, "2 eV": 19, "3 eV": 9.3, "5 eV": 4.8}, "colour_CIELAB": {"L*": 78, "a*": -3, "b*": 1, "C*": 3}, "sunlight_absorbed_by_an_opaque_piece_percent": 47, "daylight_through_a_10_nm_film_percent": 24, "width_of_hyperbolic_range_eV": 0.08, "absorption_of_a_small_sphere_in_water_um2_per_um3": {"400 to 700 nm": 17, "700 to 1350 nm": 5.6}, "mean_interband_ε2_from_800_to_2500_nm": 25}, "structure": {"cell": {"a": 6.091, "b": 7.518, "c": 5.817}, "sites": [["Sr", "4d", 0.1329, 0.0947, 0.25], ["Ir", "4d", 0.3756, 0.4842, 0.25], ["Al", "4c", 0.5792, 0.25, 0]], "relaxed_in": "r²SCAN", "starting_structure": "a calculated one from the Alexandria database"}, "ground_state": {"method": "r²SCAN", "program": "dft", "energy_above_hull_meV_per_atom": 83, "magnetic_order": "none"}, "notes_on_the_results": {"notes": ["The free electrons' plasma energy is 2.99 eV (1.7 along a, 3.7 along b and 3.1 along c). The plasmon is given for light polarised along b, where the crystal conducts best. That polarisation's ε₁ first rises through zero at 7.83 eV, but with an ε₂ of 2.4 that is too damped to count as a plasmon. With such a loss a zero counts only if its width is under a fifth of its energy, and this one's width is 2.76 eV. The lowest zero that is sharp, or has little loss, is the plasmon at 10.98 eV.", "For light polarised along b, the ε₂ of the transitions between bands is already over 1 at 0.3 eV, the lowest energy that is looked at, so no onset is given. A clear window, in which it stays under 1 just above the plasmon, is looked for only where the plasmon lies under 5 eV.", "At 633 nm, by axis, ε is 13 + 16i along a, −1.2 + 23i along b and 1.3 + 15i along c. Depending on the polarisation, it reflects 45% along a, 57% along b and 47% along c, a contrast of 12 points.", "The absorption of a small sphere of it in water has no strong, clear peak between 0.5 and 5 eV, but rises to 83 μm² per μm³ by 5 eV. The sphere's plasmon needs ε₁ near −3.5 and a small ε₂.", "From 0.77 eV to 0.85 eV the crystal is hyperbolic: ε₁ is negative for one polarisation and positive for another, and in both larger in size than ε₂. The loss matters least at 0.80 eV, where ε is 9.0 + 7.5i along a, −36 + 32i along b and −9.1 + 36i along c. Its lower end is set by the positive ε₁, and just beyond it ε is 7.8 + 7.8i along a. Its upper end is set by the negative ε₁, and just beyond it ε is −26 + 27i along b.", "The remaining notes are on the crystal's structure and ground state.", "Another structure of this formula, one from Alexandria in space group P4/nmm, lies 50 meV per atom below the crystal."]}, "run_times": {"this_property": ["r²SCAN single point with independent-particle optics (12 atoms, 240 k-points, 120-point k-mesh for the optics, 178 bands, k·p interpolation between the k-points): 2.2 min on 4 vCPUs (Intel Xeon)."]}}